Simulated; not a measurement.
{"formula": "HfMoMn", "space_group": "Imma", "property": "Bader charges", "method": {"name": "r²SCAN, with Bader's analysis of the density", "program": "our DFT code", "known_error": "In our tests on over 100 crystals, our DFT code's and VASP's mean charges of an element differed by 0.01 e in the median, and by about 0.3 e at most, in perchlorates, where our DFT code's match a calculation with all the electrons."}, "notes": ["A Bader charge is not an oxidation state: in a salt it's usually smaller, and in an alloy it also counts how the atoms share the space.", "Our own script averages the atoms' charges, and gives any maximum of the density on a bond between two like atoms of a non-metal or metalloid to those atoms.", "Electrons between the atoms, as in an electride, count as an atom's unless the density has a maximum there.", "The values leave out spin–orbit coupling.", "The remaining notes are on the crystal's structure and ground state.", "r²SCAN can give a metal moments that are too large, or that the real one lacks, and can choose the wrong order."], "structure": {"cell": {"a": 5.11, "b": 5.253, "c": 7.373}, "sites": [["Hf", "4e", 0, 0.25, 0.6255], ["Mo", "4c", 0.25, 0.25, 0.25], ["Mn", "4a", 0, 0, 0]], "relaxed_in": "r²SCAN", "starting_structure": "a calculated one, made by putting other elements into a structure from the Materials Project or the Crystallography Open Database and relaxing it with the learned potential PET-OMat"}, "values": {"mean_charges_e": {"Hf": 1.31, "Mo": -0.87, "Mn": -0.44}, "mean_basin_volumes_Å3": {"Hf": 15.0, "Mo": 19.6, "Mn": 14.9}}, "ground_state": {"method": "r²SCAN", "program": "our DFT code", "energy_above_hull_meV_per_atom": 44, "magnetic_order": "antiferromagnetic"}, "run_times": {"this_property": ["Our DFT code, r²SCAN single point with Bader charges (12 atoms, 480 k-points, spin-polarised): 46 s on 16 vCPUs (AMD EPYC)."]}}